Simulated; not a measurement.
{"formula": "BaZn2O3", "space_group": "Immm", "property": "point defect", "of": {"defect": "Al on Zn's site"}, "method": {"name": "HSE06 supercell at one k-point, with the atoms held where r²SCAN left them after a search in PBEsol, and corrected for its size", "program": "VASP 6.6.1, with our DFT code for the band gap and the permittivities, and pydefect 0.10.1 for the correction", "known_error": "Twenty donors' levels were 0.13 eV from measured ones on average, but the eight deeper than 0.1 eV were 0.3 off and the worst 1.2."}, "notes": ["Charges from +1 to −1 were calculated, in a supercell of 54 atoms whose images lie 9.9 Å apart. There, at one mean-value k-point, away from Γ, VASP relaxed ten defect structures with PBEsol, and then, with r²SCAN, the best at each charge that the defect held. A relaxation stops, often at its first step in the second functional, once it is predicted to gain under 4 meV more in the first or 8 meV in the second, and that gain is counted. One that runs out of steps may have up to 50 meV left. The size correction (after Kumagai and Oba) uses a static permittivity of 16 to 39 by axis.", "Only the nearest neighbours are listed, so longer bonds may be left out.", "The remaining notes are on the crystal's structure and ground state.", "The gap of an oxide of Zn, Cd, In or tetravalent Sn in r²SCAN is often half the real one."], "caution": "Some of these results are doubtful; see the notes after them.", "values": {"host_band_gap_eV": 3.15, "stable_charges": [1, 0], "transition_levels": [{"charges": "+1/0", "above_valence_band_eV": 3.15, "below_conduction_band_eV": 0.0, "kind": "shallow donor"}]}, "structure": {"cell": {"a": 3.531, "b": 4.31, "c": 10.47}, "sites": [["Ba", "2a", 0, 0, 0], ["Zn", "4i", 0, 0, 0.3111], ["O", "2c", 0.5, 0.5, 0], ["O", "4j", 0.5, 0, 0.2146]], "relaxed_in": "r²SCAN", "starting_structure": "a calculated one from the Alexandria database"}, "ground_state": {"method": "r²SCAN", "program": "our DFT code", "energy_above_hull_meV_per_atom": 23, "magnetic_order": "none"}, "notes_on_the_results": {"notes": ["VASP then ran HSE06 on two of the defect's structures and on the perfect cell, with the atoms held. Those are the states that were stable in r²SCAN or might become so, and the hybrid hasn't tested any other charge. The valence-band top is the perfect cell's highest level, moved by r²SCAN's step from its k-point to the true top, and the gap of 3.2 eV is HSE06's by our DFT code.", "As the Fermi level rises through the gap, the defect's charge goes from +1 to 0. (+1/0) is shallow: no deeper state of its electron was found, and a hydrogen-like model with a calculated band mass of 0.32 free-electron masses binds it by under 0.01 eV. No negative state was found to be stable in the gap.", "Counting from the valence-band top, the study from r²SCAN's energies, in the same gap, has (+1/0) shallow, under 0.01 eV from the conduction-band bottom by a hydrogen-like model.", "At a charge of +1, it has 5 O at 1.83 to 1.96 Å, where Zn had 5 O at 1.98 to 2.17 Å.", "In HSE06 some of the charge is in a band at a charge of 0, so that state is left out.", "At a charge of −1 the extra electrons spread widely from each of the search's usual starting structures that settled in PBEsol, whose conduction band lies too low. So four distorted starting structures were relaxed again at a k-point where that band lies 0.47 eV higher. None gave a settled structure with those electrons localised in the gap. A DX centre isn't ruled out.", "These further numbers aren't settled. A state at a charge of 0 isn't counted, since some of the charge is in a band. If it is counted, then by HSE06's own states, at +1 and 0, (+1/0) lies 0.52 eV inside the conduction band. The energy of so spread an electron depends on the cell. At its one k-point, the perfect crystal's lowest empty level lies 0.81 eV above the conduction-band bottom, and the electron gains up to 0.18 eV by exchange with itself.", "A shallow level's depth isn't the hybrid's own, since the model takes its mass and permittivity from the study in r²SCAN. HSE06 often makes so wide a gap too narrow, by a few tenths of an eV or, in the widest, by over 2 eV, so levels may lie further from one edge or both than is given, and one just inside the true gap may be missed."]}, "run_times": {"this_property": ["Our DFT code, r²SCAN single point (6 atoms, 128 k-points): 3 s on 4 vCPUs (AMD EPYC 9R14).", "Our DFT code, HSE06 single point (6 atoms, 128 k-points): 16 s on 16 vCPUs (AMD EPYC).", "Our DFT code, r²SCAN single point with band energies (6 atoms, 243 k-points, bands at 4 k-points): 7 s on 4 vCPUs (Intel Xeon).", "Our DFT code, r²SCAN DFPT Γ-point phonons, permittivity and Born charges with their ground state (6 atoms, 200 k-points, further k-points of its own for the field's response): 15 s on 16 vCPUs (AMD EPYC).", "pydefect, finite-size charge corrections, 10 runs: 2 s each on 4 vCPUs (AMD EPYC), summing to 20 s.", "Its runs, timed or not, include those on the perfect crystal, and the semilocal search for the defect's structures."]}}